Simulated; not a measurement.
{"formula": "Ge2SeS", "space_group": "Pmc2_1", "property": "point defect", "of": {"defect": "S on Ge's site", "site": ["Ge", "2b", 0.5, 0.3558, 0.2485]}, "method": {"name": "r²SCAN+rVV10 supercell at one k-point, searched from several starting structures in PBEsol, corrected for its size, and set against HSE06's band edges", "program": "VASP 6.6.1, with our DFT code for the band edges and the permittivity, and pydefect 0.10.1 for the correction", "known_error": "This sort of defect wasn't checked systematically, but donors' levels deeper than 0.1 eV were 0.4 eV from measured ones on average, and anion vacancies' 0.6 eV; formation energies were 0.5 eV off for Schottky and Frenkel pairs, nearly all in halides, and a like calculation of neutral oxygen vacancies was 0.8 eV off."}, "notes": ["Charges from +2 to −2 were calculated, in a supercell of 48 atoms whose images lie 9.7 Å apart. There, at one mean-value k-point, away from Γ, VASP relaxed 18 defect structures with PBEsol, and then, with r²SCAN+rVV10, the best at each charge that the defect held. A relaxation stops, often at its first step in the second functional, once it is predicted to gain under 4 meV more in the first or 8 meV in the second, and that gain is counted. One that runs out of steps may have up to 50 meV left. The size correction (after Kumagai and Oba) uses a static permittivity of 17 to 22 by axis. Of two sites it is on the one that is lowest at a charge of +2, by 0.06 eV in PBEsol. Its other charges were started only there, and on another site its levels may differ.", "The remaining notes are on the crystal's structure and ground state.", "The gap in r²SCAN+rVV10 is typically 20 to 30% too narrow, by our tests."], "caution": "Some of these results are doubtful; see the notes after them.", "structure": {"cell": {"a": 3.703, "b": 4.499, "c": 10.748}, "sites": [["Ge", "2a", 0, 0.1086, 0], ["Ge", "2b", 0.5, 0.3558, 0.2485], ["Se", "2a", 0, 0.2617, 0.7685], ["S", "2b", 0.5, 0.2392, 0.4682]], "relaxed_in": "r²SCAN+rVV10", "starting_structure": "a calculated one from the Materials Project"}, "values": {"host_band_gap_eV": 1.55, "stable_charges": [0, -2], "further_charges_may_be_stable": true, "transition_levels": [{"charges": "0/-2", "above_valence_band_eV": 0.66, "below_conduction_band_eV": 0.89}], "formation_energy_with_fermi_level_at_valence_band_top_eV": {"+2": 2.28, "+1": 2.07, "0": 2.0, "-2": 3.32}, "formation_energy_with_fermi_level_in_mid_gap_eV": 1.77, "growth_for_these_energies": {"favours_the_defect": "most", "chemical_potentials_from_elements_at_0_K_eV": {"S": -0.6, "Ge": 0.0}, "in_equilibrium_with": ["the phases into which the crystal would decompose, in its place", "solid GeS₂ from the Materials Project", "solid GeSe from Alexandria"]}}, "ground_state": {"method": "r²SCAN+rVV10", "program": "our DFT code", "energy_above_hull_meV_per_atom": 31, "magnetic_order": "none"}, "notes_on_the_results": {"notes": ["Aligned by the mean electrostatic potential, HSE06's valence-band top lies 0.11 eV below r²SCAN+rVV10's, and its conduction-band bottom 0.21 eV above r²SCAN+rVV10's, whose gap is 1.24 eV with the supercell's settings. Unless it is said below, a deep level stays put while those edges move, so its depth changes by that edge's shift.", "The level (0/−2) is where those two charges cross, but the charge −1 may be stable between them, since the search for a trapped hole found only one that has at most a quarter of its orbital on any one atom, and whose depth this method can't give. Such a carrier can still be a small polaron that one atom shares with its neighbours. By r²SCAN or r²SCAN+rVV10, with the self-interaction taken out, most that we examined had over two thirds of their orbital on seven atoms. The charge of 0 may not be stable at all, since the state at a charge of −1 may lie lower. No positive state was found to be stable in the gap (though the crossing (+1/0) lies only 0.07 eV inside the valence band).", "At a charge of 0, it has 1 S at 2.07 Å and 1 Se at 2.24 Å, where Ge had 1 S at 2.42 Å and 2 Se at 2.54 Å (of which 1 Se is now 3.20 Å away), and lies 0.6 Å off the site. At a charge of −2, it has 1 S at 2.08 Å and 1 Ge at 2.36 Å, where Ge had 1 S at 2.42 Å and 2 Se at 2.54 Å (of which 2 Se are now 3.08 to 3.22 Å away), and lies 0.5 Å off the site, and one Ge atom has moved 1.1 Å towards the defect's site.", "At a charge of +2 it or the atoms near it can rearrange, but the best such structure that was found misses being stable by 0.28 eV where it comes nearest: it has 1 S at 2.07 Å and 2 Se at 2.27 to 2.31 Å, where Ge had 1 S at 2.42 Å and 2 Se at 2.54 Å, and lies 0.6 Å off the site.", "These energies put the crystal 31 meV per atom above its competing phases of other formulas, so it is taken as level with them, which narrows the chemical potentials' range or fixes them.", "At a charge of −1 at least one starting structure didn't settle, or rearranged the whole cell, and is left out.", "These further numbers aren't settled. A state at a charge of −1 isn't counted, since a carrier might trap itself more deeply. If it is counted, then by r²SCAN+rVV10's own states, at +2, +1, 0, −1 and −2, the metastable (−1/−2) lies 0.46 eV above the valence-band top. At a charge of −1 the search for a trapped hole found one that is bound by 0.41 eV, but only 22% of it lies on its leading atom. The distortion that traps the hole costs 0.35 eV, so that its light would peak at 0.80 eV.", "The charge +1 would be stable if its energy weren't taken to move with the valence-band top from r²SCAN to HSE06. In our runs HSE06 gave about two thirds of such defects a positive charge, so any level near that band may be wrong, and +1 may be stable.", "At a charge of +1, where it isn't stable, the last carriers may be the band's own, which only so small a cell holds near the defect. Only the nearest neighbours are listed, so longer bonds may be left out."]}, "run_times": {"this_property": ["Our DFT code, r²SCAN single point, 2 runs (8 atoms): 10 s (60 k-points) and 10 s (210 k-points) on 4 vCPUs (Intel Xeon 6975P-C).", "Our DFT code, r²SCAN single point with band energies, 5 runs (8 atoms): from 6 s (60 k-points, bands at 10 k-points) to 17 s (60 k-points, bands at 84 k-points) on 4 vCPUs, summing to 50 s.", "Our DFT code, HSE06 single point with band energies (8 atoms, 96 k-points, bands at 4 k-points): 69 s on 16 vCPUs (AMD EPYC).", "Our DFT code, r²SCAN DFPT Γ-point phonons, permittivity and Born charges with their ground state (8 atoms, 120 k-points, 360-point k-mesh for the density and further k-points of its own for the field's response): 1.8 min on 16 vCPUs (AMD EPYC).", "pydefect, finite-size charge corrections, 20 runs: 2 to 4 s each on 4 vCPUs, summing to 59 s.", "Its runs, timed or not, include those on the perfect crystal, and any on an element, but not those behind its hull of competing phases."]}}